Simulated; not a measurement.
{"formula": "MoCr", "space_group": "Pm-3m", "property": "relaxed structure and formation energy", "method": {"name": "r²SCAN", "program": "dft", "known_error": "On magnetic metals in our tests, it missed measured formation enthalpies by 0.08 eV per atom and volumes by 2% on average. Its competing phases and elements may have used any of our builds. Put on one zero, their energies agreed within 0.13 meV per atom in nine of ten, but about one magnetic run in fifty ended in another state."}, "notes": ["A learned potential took the relaxation's first steps, and DFT finished it. No distortion of lower symmetry was looked for, except any that an order of spins or orbitals brings, so the crystal may be unstable against one.", "The hull is built from a list of measured and predicted phases of these elements, in the same method. Most of those were relaxed by a learned potential and then loosely by DFT, which in a few left the potential's cell as it was.", "In our tests the cohesive energies of 22 transition metals missed by 0.4 eV per atom on average, and a compound carries its elements' errors in proportion.", "The states at the Fermi level are averaged over about 0.1 eV.", "The formation energy is relative to bcc Mo and antiferromagnetic bcc Cr.", "r²SCAN puts the magnetic metals Cr, Fe and Co too low in energy beside many of their compounds, so one that has been made can seem unstable, most of all where that element is among its competing phases. In our tests, the formation energies of CoSb, Co₂P, Zr₂Co, HfCo₂, FeGe, FeSi and Cr₃Si lay about 0.1 to 0.2 eV per atom above measured ones, but those of Pt's alloys with Cr or Fe (CrPt₃, FePt, FePt₃ and Fe₃Pt) lay about as far below."], "caution": "Some of these results are doubtful; see the notes after them.", "values": {"formation_energy_eV_per_atom": 0.177, "energy_above_hull_meV_per_atom": 177, "cohesive_energy_eV_per_atom": 4.38, "band_gap_eV": 0.0, "states_at_fermi_level_per_eV_per_atom": 0.51, "unenhanced_sommerfeld_coefficient_mJ_per_K2_per_mol_of_atoms": 1.21, "density_g_per_cm3": 8.99, "volume_Å3_per_atom": 13.67, "magnetic_order": "ferrimagnetic", "kind_of_order_is_decided_in_this_method": true, "net_moment_μB_per_formula_unit": 0.21, "dimensions_of_bonding": 3, "is_polar": false, "nearest_neighbours_Å": {"Mo–Cr": 2.61}, "neighbours": {"Mo": "8 Cr at 2.61 Å and 6 Mo at 3.01 Å", "Cr": "8 Mo at 2.61 Å and 6 Cr at 3.01 Å"}, "lowest_mixture_of_other_formulas": [{"formula": "Cr", "share_of_atoms": 0.5}, {"formula": "Mo", "share_of_atoms": 0.5}], "energy_above_that_mixture_meV_per_atom": 177}, "structure": {"cell": {"a": 3.012}, "sites": [["Mo", "1a", 0, 0, 0], ["Cr", "1b", 0.5, 0.5, 0.5]], "relaxed_in": "r²SCAN", "before_relaxation": {"source": "a calculated one from the Alexandria database", "space_group": "Pm-3m", "cell": {"a": 3.021}, "sites": [["Mo", "1a", 0, 0, 0], ["Cr", "1b", 0.5, 0.5, 0.5]]}}, "notes_on_the_results": {"notes": ["Another structure of this formula, one from the Materials Project in space group Cmmm, lies 50 meV per atom below the crystal. That structure has a formation energy of 0.127 eV per atom and 14.3 Å³ per atom, and is listed with 2 atoms in its primitive cell. On its own mesh of k-points, that structure's gap is zero in r²SCAN.", "DFT often gives a metal weak moments that the real one lacks, so this one's may not be real."]}, "run_times": {"relaxation_and_ground_state": ["The learned potential PET-OMat, first guess at the structure, which DFT may not use (2 atoms): 8 s on 4 vCPUs (Intel Xeon).", "r²SCAN single point, 6 runs (spin-polarised): from 2 s (2 atoms, 500 k-points) to 67 s (8 atoms, 864 k-points, light settings) on 4 vCPUs, summing to 2.5 min.", "r²SCAN single point (8 atoms, 9×9×9 k-mesh, spin-polarised, light settings): 8 s on 16 vCPUs (AMD EPYC).", "r²SCAN relaxation, 4 runs (2 atoms, spin-polarised): from 8 s (2,916 k-points, 9 steps) to 15 s (8,788 k-points, 5 steps) on 4 vCPUs (Intel Xeon 6975P-C), summing to 47 s.", "r²SCAN single point, 11 runs (light settings): from 4 s (4 atoms, 11×11×11 k-mesh, spin-polarised) to 12 s (8 atoms, 864 k-points, spin-polarised) on 4 vCPUs, summing to 76 s.", "r²SCAN single point, 2 runs (4 atoms, 1,458 k-points, spin-polarised, light settings): 4 to 5 s each on 16 vCPUs (AMD EPYC).", "r²SCAN single point with band energies (2 atoms, 8,788 k-points, bands at 288 k-points, spin-polarised): 9 s on 4 vCPUs (Intel Xeon 6975P-C).", "Together these used 24 vCPU-minutes."]}}